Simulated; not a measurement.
{"material": "Fd-3m YRh₂(111) on C2/m Nb₂Se(100)", "family": "joints between two conductors", "design": {"substrate": "Nb2Se", "film": "YRh2", "fit": 1}, "method": "One abrupt interface between two stoichiometric slabs in vacuum, at 0 K, with the film strained to the substrate. Indices are on the axes of each space group's standard setting. Each crystal was relaxed beforehand in r²SCAN+rVV10 in VASP. The learned potential PET-MAD ranked its faces and endings, and with D3 chose the arrangement, and but for magnetic metals and some other magnets set the film's thinning and inner displacements and each slab's far face, which DFT holds as they are. r²SCAN+rVV10 in our DFT code (PAW, 480 eV, dipole correction) relaxed up to 6 Å on each side of the interface, and the same atoms of each slab alone, for up to three pairs of endings. The values are those of the pair with the highest work of separation less the cost of its two cuts, which is the potential's less what the bare slabs gain in DFT.", "check_against_measurements": {"summary": "The works were compared with published values for 30 pairs. The 6 pairs of solid elements, whose values rest on estimated surface energies, were 0.27 J/m² off (root mean square), but the 24 of a metal on a carbide, nitride or boride, mostly measured as liquid drops and then raised by 28% (the median by which the solid metals' calculated surface energies exceed their liquids' measured surface tensions), were 1.3 J/m² too high on average, and their differences hardly beat predicting none (1.15 against 1.26 J/m²). The work functions of 41 faces, nearly all of elements, were 0.31 eV off, and 0.11 eV too low on average. Works between other compounds, and the distance, are unchecked. About a fifth of the library was added after this comparison: most of its magnets, ordered alloys and semimetals, every crystal of over 24 atoms, and those with Pr, Nd or a noble gas.", "properties": {"work of separation": {"bar": "missed, with an error in a change of 1.18 J/m², against a bar of 0.45 and 1.44 for predicting no change", "least_change_taken_as_resolved": "1.45 J/m²"}, "contact potential": {"bar": "missed, with an error in a change of 0.41 eV, against a bar of 0.30 and 0.82 for predicting no change", "least_change_taken_as_resolved": "0.45 eV"}}}, "warnings": ["Nothing tests how far the two crystals would react in time, or whether this interface could be grown. Other faces, endings or oxygen contents can give very different values."], "substrate": {"formula": "Nb2Se", "space_group": "C2/m", "lattice_lengths_A": [13.995, 3.426, 9.312], "face": "(100)", "cells_in_the_ending": 1, "outer_planes_before_relaxing": "Nb₂Se, Se at 0.9 Å, Nb at 2.0 Å, Nb₂ at 2.4 Å", "on_the_relaxed_bare_face": "each element's outermost atom lies at a depth of 0.0 Å for Se and 0.2 Å for Nb", "bare_work_function_eV": 4.02}, "film": {"formula": "YRh2", "space_group": "Fd-3m", "lattice_lengths_A": [7.482, 7.482, 7.482], "face": "(111)", "cells_in_the_ending": 1, "outer_planes_before_relaxing": "Rh, Y at 0.5 Å, Rh₃ at 2.2 Å", "on_the_relaxed_bare_face": "each element's outermost atom lies at a depth of 0.0 Å for Rh and 0.4 Å for Y", "note": "The lattice lengths are the unstrained crystal's, and the bare levels the strained film's.", "bare_work_function_eV": 3.38}, "fit": "4 cells of YRh₂(111) on 3 of Nb₂Se(100), with [1-21] along [001], in 95.7 Å² and 144 atoms; the film is strained by +1.6% and −2.9% in the plane and +0.7% along its normal", "values": {"work_of_separation_J_per_m2": 2.36, "shortest_distance_across_A": 2.39, "contact_potential_eV": -0.64}, "standard_errors": {}, "definitions": {"work_of_separation_J_per_m2": "The energy to part the interface into two relaxed slabs, with the film still strained.", "shortest_distance_across_A": "The shortest distance between an atom of the substrate and one of the film.", "contact_potential_eV": "The film's work function less the substrate's, on the bare faces that join."}, "search": ["the learned potential PET-MAD, with D3's dispersion, relaxed 48 placings of 3 pairs of endings, and has a work of separation of 2.62 J/m² for this one", "Nb₂Se ends, before relaxing and in one cell of its face, in Nb₂Se, Se at 0.9 Å, Nb at 2.0 Å, Nb₂ at 2.4 Å", "YRh₂ ends, before relaxing and in one cell of its face, in Rh, Y at 0.5 Å, Rh₃ at 2.2 Å"], "other_endings": ["in the same DFT with YRh₂ ending in Y, Rh at 0.5 Å, Y at 1.1 Å, Rh₃ at 2.7 Å, which ranks 0.25 J/m² behind: contact potential −0.37 eV and work of separation 2.22 J/m², with a bare work function of 3.64 eV for YRh₂ and Rh–Se nearest across (its joined cell's furthest atom, of Y, moved 0.47 Å)", "in the same DFT with YRh₂ ending in Y, Rh₃ at 1.6 Å, which ranks 0.92 J/m² behind: contact potential −1.58 eV and work of separation 1.44 J/m², with a bare work function of 2.43 eV for YRh₂ and Rh–Nb nearest across (its joined cell's furthest atom, of Rh, moved 0.98 Å)"], "bonding": "shortest distance across 2.39 Å (Rh–Nb, the film's atom first); contacts within 1.17 times their covalent radii and 0.7 Å of both atoms' shortest: Rh–Nb 6.3 per nm² at 2.39–3.10 Å, Rh–Se 4.2 per nm² at 2.44–2.87 Å, Y–Se 5.2 per nm² at 2.87–3.41 Å, Y–Nb 4.2 per nm² at 3.05–3.33 Å", "structure": {"cell_A": [[0.0, 9.312, 0.0], [-10.279, 0.0, 0.0], [0.0, 0.0, 40.32]], "symbols": "Se Nb Nb Se Nb Nb Nb Nb Se Nb Nb Se Se Nb Nb Se Nb Nb Nb Nb Se Nb Nb Se Se Nb Nb Se Nb Nb Nb Nb Se Nb Nb Se Se Nb Nb Se Nb Nb Nb Nb Se Nb Nb Se Se Nb Nb Se Nb Nb Nb Nb Se Nb Nb Se Se Nb Nb Se Nb Nb Nb Nb Se Nb Nb Se Y Rh Rh Rh Y Rh Y Rh Rh Rh Y Rh Y Rh Rh Rh Y Rh Y Rh Rh Rh Y Rh Y Rh Rh Rh Y Rh Y Rh Rh Rh Y Rh Y Rh Rh Rh Y Rh Y Rh Rh Rh Y Rh Y Rh Rh Rh Y Rh Y Rh Rh Rh Y Rh Y Rh Rh Rh Y Rh Y Rh Rh Rh Y Rh", "substrate_atoms": 72, "positions_from_the_learned_potential_A": [[-5.14, 2.31, 7.22], [-6.85, 4.33, 7.38], [-5.14, 6.53, 7.72], [-6.85, 8.54, 8.09], [-6.85, 1.6, 9.21], [-5.14, 3.94, 9.58], [-3.43, 6.26, 9.88], [-5.14, 8.63, 10.16], [-5.14, 1.71, 11.22], [-6.85, 3.66, 12.0], [-5.14, 5.97, 12.02], [-3.43, 7.96, 12.15], [-3.43, 1.97, 14.26], [-5.14, 3.96, 14.38], [-3.43, 6.27, 14.41], [-5.15, 8.23, 15.15], [-5.11, 1.34, 16.26], [-6.81, 3.65, 16.56], [-5.14, 5.98, 16.8], [-3.44, 8.34, 17.13], [-3.42, 1.38, 18.33], [-5.13, 3.34, 18.94], [-3.45, 5.68, 19.05], [-5.11, 7.71, 19.09], [-1.71, 2.31, 7.22], [-3.43, 4.33, 7.38], [-1.71, 6.53, 7.72], [-3.43, 8.54, 8.09], [-3.42, 1.6, 9.21], [-1.71, 3.94, 9.58], [-10.28, 6.26, 9.88], [-1.71, 8.63, 10.16], [-1.71, 1.71, 11.22], [-3.43, 3.66, 12.0], [-1.71, 5.97, 12.02], [-0.0, 7.96, 12.15], [-0.0, 1.97, 14.26], [-1.71, 3.96, 14.38], [-0.0, 6.27, 14.41], [-1.71, 8.23, 15.15], [-1.73, 1.34, 16.27], [-3.42, 3.65, 16.63], [-1.72, 5.97, 16.79], [-10.27, 8.32, 17.15], [-0.01, 1.35, 18.4], [-1.72, 3.33, 18.98], [-10.21, 5.67, 18.93], [-1.75, 7.69, 19.05], [-8.57, 2.31, 7.22], [-0.0, 4.33, 7.38], [-8.56, 6.53, 7.72], [-0.0, 8.54, 8.09], [-10.28, 1.6, 9.21], [-8.57, 3.94, 9.58], [-6.85, 6.26, 9.88], [-8.57, 8.63, 10.16], [-8.57, 1.71, 11.22], [-10.28, 3.66, 12.0], [-8.57, 5.97, 12.02], [-6.85, 7.96, 12.15], [-6.85, 1.97, 14.26], [-8.57, 3.96, 14.38], [-6.85, 6.27, 14.41], [-8.56, 8.25, 15.15], [-8.58, 1.35, 16.27], [-0.04, 3.64, 16.58], [-8.57, 5.99, 16.72], [-6.85, 8.3, 17.16], [-6.82, 1.37, 18.33], [-8.56, 3.3, 18.72], [-6.96, 5.67, 18.93], [-8.57, 7.75, 19.16], [-6.12, 3.07, 33.1], [-9.99, 5.43, 31.71], [-7.39, 5.41, 31.7], [-8.7, 3.05, 31.69], [-6.13, 3.07, 29.96], [-8.7, 4.61, 29.6], [-6.13, 6.13, 28.99], [-7.41, 3.81, 27.37], [-4.85, 3.81, 27.36], [-8.7, 6.13, 27.36], [-6.15, 6.16, 25.73], [-6.14, 2.97, 25.2], [-8.69, 4.54, 24.7], [-4.89, 2.09, 23.04], [-7.42, 2.2, 22.94], [-6.13, 4.51, 23.11], [-8.67, 4.57, 21.53], [-3.54, 1.55, 20.78], [-0.98, 3.07, 33.1], [-4.85, 5.43, 31.71], [-2.25, 5.41, 31.7], [-3.56, 3.05, 31.69], [-0.99, 3.07, 29.96], [-3.56, 4.61, 29.6], [-0.99, 6.13, 28.99], [-2.27, 3.81, 27.37], [-9.99, 3.81, 27.36], [-3.56, 6.13, 27.36], [-0.97, 6.14, 25.72], [-1.0, 2.99, 25.23], [-3.57, 4.54, 24.78], [-9.99, 2.2, 23.05], [-2.26, 2.08, 23.09], [-0.98, 4.51, 23.12], [-3.52, 4.18, 21.7], [-8.81, 1.73, 20.78], [-8.69, 7.73, 33.1], [-2.28, 0.78, 31.71], [-9.96, 0.75, 31.7], [-0.99, 7.71, 31.69], [-8.7, 7.73, 29.96], [-0.99, 9.27, 29.6], [-8.7, 1.48, 28.99], [-9.98, 8.46, 27.37], [-7.42, 8.46, 27.36], [-0.99, 1.48, 27.36], [-8.7, 1.45, 25.69], [-8.69, 7.67, 25.13], [-0.98, 9.18, 24.6], [-7.38, 6.89, 22.94], [-9.99, 6.87, 22.95], [-8.71, 9.19, 22.92], [-0.95, 9.28, 21.29], [-5.67, 5.84, 20.94], [-3.55, 7.73, 33.1], [-7.42, 0.78, 31.71], [-4.82, 0.75, 31.7], [-6.13, 7.71, 31.69], [-3.56, 7.73, 29.96], [-6.13, 9.27, 29.6], [-3.56, 1.48, 28.99], [-4.84, 8.46, 27.37], [-2.28, 8.46, 27.36], [-6.13, 1.48, 27.36], [-3.58, 1.43, 25.7], [-3.55, 7.71, 25.21], [-6.14, 9.19, 24.53], [-2.27, 6.89, 23.1], [-4.83, 6.88, 23.14], [-3.58, 9.16, 22.86], [-6.28, 0.02, 21.18], [-1.31, 5.8, 20.92]], "relaxed_positions_A": [[-5.14, 2.31, 7.22], [-6.85, 4.33, 7.38], [-5.14, 6.53, 7.72], [-6.85, 8.54, 8.09], [-6.85, 1.6, 9.21], [-5.14, 3.94, 9.58], [-3.43, 6.26, 9.88], [-5.14, 8.63, 10.16], [-5.14, 1.71, 11.22], [-6.85, 3.66, 12.0], [-5.14, 5.97, 12.02], [-3.43, 7.96, 12.15], [-3.43, 1.97, 14.26], [-5.14, 3.96, 14.38], [-3.43, 6.27, 14.41], [-5.16, 8.24, 15.14], [-5.13, 1.34, 16.25], [-6.82, 3.68, 16.58], [-5.15, 5.97, 16.78], [-3.43, 8.37, 17.11], [-3.43, 1.39, 18.33], [-5.12, 3.4, 18.89], [-3.44, 5.72, 19.02], [-5.11, 7.73, 19.09], [-1.71, 2.31, 7.22], [-3.43, 4.33, 7.38], [-1.71, 6.53, 7.72], [-3.43, 8.54, 8.09], [-3.42, 1.6, 9.21], [-1.71, 3.94, 9.58], [-10.28, 6.26, 9.88], [-1.71, 8.63, 10.16], [-1.71, 1.71, 11.22], [-3.43, 3.66, 12.0], [-1.71, 5.97, 12.02], [0.0, 7.96, 12.15], [0.0, 1.97, 14.26], [-1.71, 3.96, 14.38], [0.0, 6.27, 14.41], [-1.7, 8.24, 15.14], [-1.72, 1.33, 16.26], [-3.43, 3.67, 16.63], [-1.72, 5.96, 16.78], [-10.28, 8.36, 17.15], [-0.01, 1.39, 18.39], [-1.73, 3.39, 18.91], [-10.22, 5.73, 18.96], [-1.76, 7.72, 19.06], [-8.57, 2.31, 7.22], [-0.0, 4.33, 7.38], [-8.56, 6.53, 7.72], [-0.0, 8.54, 8.09], [-10.28, 1.6, 9.21], [-8.57, 3.94, 9.58], [-6.85, 6.26, 9.88], [-8.57, 8.63, 10.16], [-8.57, 1.71, 11.22], [-10.28, 3.66, 12.0], [-8.57, 5.97, 12.02], [-6.85, 7.96, 12.15], [-6.85, 1.97, 14.26], [-8.57, 3.96, 14.38], [-6.85, 6.27, 14.41], [-8.57, 8.25, 15.16], [-8.57, 1.36, 16.26], [-0.04, 3.66, 16.6], [-8.57, 5.96, 16.72], [-6.85, 8.36, 17.16], [-6.83, 1.4, 18.35], [-8.57, 3.37, 18.72], [-6.96, 5.73, 18.96], [-8.58, 7.78, 19.17], [-6.1, 3.04, 33.1], [-9.97, 5.4, 31.71], [-7.37, 5.38, 31.7], [-8.68, 3.03, 31.69], [-6.11, 3.04, 29.96], [-8.68, 4.58, 29.61], [-6.11, 6.11, 28.99], [-7.4, 3.78, 27.37], [-4.83, 3.78, 27.36], [-8.68, 6.11, 27.37], [-6.13, 6.14, 25.73], [-6.12, 2.96, 25.22], [-8.68, 4.52, 24.69], [-4.87, 2.07, 23.05], [-7.4, 2.2, 23.0], [-6.09, 4.48, 23.12], [-8.66, 4.56, 21.52], [-3.52, 1.52, 20.77], [-0.96, 3.04, 33.1], [-4.83, 5.4, 31.71], [-2.23, 5.38, 31.7], [-3.54, 3.03, 31.69], [-0.97, 3.04, 29.96], [-3.54, 4.58, 29.61], [-0.97, 6.11, 28.99], [-2.26, 3.78, 27.37], [-9.97, 3.78, 27.36], [-3.54, 6.11, 27.37], [-0.95, 6.13, 25.73], [-0.98, 2.96, 25.25], [-3.55, 4.53, 24.74], [-9.98, 2.21, 23.06], [-2.24, 2.08, 23.1], [-0.98, 4.48, 23.13], [-3.5, 4.15, 21.63], [-8.78, 1.7, 20.81], [-8.67, 7.7, 33.1], [-2.26, 0.75, 31.71], [-9.94, 0.73, 31.7], [-0.97, 7.68, 31.69], [-8.68, 7.7, 29.96], [-0.97, 9.24, 29.61], [-8.68, 1.45, 28.99], [-9.97, 8.43, 27.37], [-7.4, 8.44, 27.36], [-0.97, 1.45, 27.37], [-8.68, 1.43, 25.7], [-8.68, 7.64, 25.16], [-0.96, 9.16, 24.59], [-7.37, 6.85, 22.97], [-9.98, 6.84, 22.99], [-8.69, 9.17, 23.0], [-0.87, 9.31, 21.28], [-5.64, 5.82, 20.96], [-3.53, 7.7, 33.1], [-7.4, 0.75, 31.71], [-4.8, 0.73, 31.7], [-6.11, 7.68, 31.69], [-3.54, 7.7, 29.96], [-6.11, 9.24, 29.61], [-3.54, 1.45, 28.99], [-4.83, 8.43, 27.37], [-2.26, 8.44, 27.36], [-6.11, 1.45, 27.37], [-3.55, 1.41, 25.72], [-3.54, 7.68, 25.22], [-6.13, 9.17, 24.54], [-2.24, 6.9, 23.13], [-4.83, 6.89, 23.15], [-3.55, 9.14, 22.93], [-6.31, 0.0, 21.2], [-1.33, 5.82, 20.95]], "largest_force_eV_per_A": 0.05}, "run_times": ["structure search with the learned potential PET-MAD and D3 (144 atoms): 275 s on 16 vCPUs (AMD EPYC).", "r²SCAN+rVV10 relaxation of a slab in our DFT code, 5 runs (72 to 144 atoms): 103 to 917 s each on 16 vCPUs (AMD EPYC, Intel Xeon).", "r²SCAN+rVV10 single point of a slab in our DFT code, 3 runs (144 atoms): 297 to 381 s each on 60 vCPUs (Intel Xeon).", "r²SCAN+rVV10 single point of a slab in our DFT code, 2 runs (72 atoms): 103 to 126 s each on 16 vCPUs (AMD EPYC).", "r²SCAN+rVV10 relaxation of a slab in our DFT code, 2 runs (72 atoms): 387 to 476 s each on 16 vCPUs (AMD EPYC, Intel Xeon).", "r²SCAN+rVV10 single point of a slab in our DFT code, 2 runs (72 atoms): 289 to 341 s each on 16 vCPUs (AMD EPYC)."]}